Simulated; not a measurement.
{"formula": "Pd7SnBi2P2", "space_group": "I4/mmm", "property": "orbital make-up of the electronic states", "method": {"name": "r²SCAN, with Löwdin's projections of the states", "program": "our DFT code", "known_error": "In our tests on 61 crystals, our DFT code and VASP agreed within 0.05 eV on a centre and 1 point on a share nine times in ten, but another choice of orbitals often changes a share by 10 to 60% of itself, and typically moves a centre by 0.1 eV, or by 0.3 for an early metal's d and 0.7 for a metal's p."}, "notes": ["Our DFT code projects the states on free atoms' orbitals, made orthogonal by Löwdin's method, and our own script averages over energy, so counts and shares are approximate.", "A shell's centre is the mean energy of the middle 80% of its filled states, over all its element's atoms, and its marks are the means around their 10% and 90% points. Its count includes its share of the bonds, so a formally empty shell has one too.", "Energies are from the Fermi level, and states are counted down to −12 eV, or −17 for Sn 5s, Sn 5p, Bi 6s, Bi 6p and P 3p. A shell may have gaps between its marks, so its centre is a mean and needn't be a level. Weight in a distant band can pull a mark far out, and the centre too.", "Densities of states are of both spins, and are converged to about 5%, except beside narrow peaks and in dips. Those at the Fermi level are averaged over about 0.1 eV, so beside a steep edge they take in its tail.", "The rest of the states lies in shells that aren't named, such as most elements' outer s, or in no orbital, as between the atoms. Most metals' empty p shells aren't projected on, so their neighbours' counts and shares take in part of that weight.", "These states are calculated without spin–orbit coupling, which would split Bi 6p and Sn 5p."], "structure": {"cell": {"a": 3.942, "c": 29.552}, "sites": [["Pd", "2a", 0, 0, 0], ["Pd", "4e", 0, 0, 0.1925], ["Pd", "8g", 0, 0.5, 0.0714], ["Sn", "2b", 0, 0, 0.5], ["Bi", "4e", 0, 0, 0.2886], ["P", "4e", 0, 0, 0.1146]], "relaxed_in": "r²SCAN", "starting_structure": "a calculated one from the Alexandria database"}, "values": {"filled_shells": {"Pd 4d": {"electrons_per_atom": 9.2, "centre_eV": -3.55, "lower_mark_eV": -5.6, "upper_mark_eV": -1.9}, "Sn 5s": {"electrons_per_atom": 1.4, "centre_eV": -7.89, "lower_mark_eV": -9.8, "upper_mark_eV": -1.3}, "Sn 5p": {"electrons_per_atom": 2.6, "centre_eV": -4.31, "lower_mark_eV": -6.3, "upper_mark_eV": -1.0}, "Bi 6s": {"electrons_per_atom": 1.8, "centre_eV": -10.91, "lower_mark_eV": -12.3, "upper_mark_eV": -5.1}, "Bi 6p": {"electrons_per_atom": 3.0, "centre_eV": -3.06, "lower_mark_eV": -5.5, "upper_mark_eV": -0.7}, "P 3p": {"electrons_per_atom": 3.5, "centre_eV": -4.19, "lower_mark_eV": -6.3, "upper_mark_eV": -0.9}}, "states_at_the_fermi_level_per_eV_per_atom": 0.33, "mean_states_per_eV_per_atom_in_ranges_from_the_fermi_level": {"−1.5 to 0 eV": 0.43, "−0.3 to 0 eV": 0.29, "0 to 0.3 eV": 0.38, "0 to 1.5 eV": 0.45}, "shares_at_the_fermi_level_percent": {"Pd 4d": 36, "Bi 6p": 24, "P 3p": 19, "Sn 5p": 8, "Bi 6s": 2, "Sn 5s": 1, "the rest": 10}, "states_at_the_fermi_level_per_eV_per_atom_of_its_element": {"Pd 4d": 0.2, "Sn 5s": 0.036, "Sn 5p": 0.32, "Bi 6s": 0.04, "Bi 6p": 0.48, "P 3p": 0.39}}, "ground_state": {"method": "r²SCAN", "program": "our DFT code", "energy_above_hull_meV_per_atom": 49, "magnetic_order": "none"}, "notes_on_the_results": {"notes": ["Within 1.5 eV of the Fermi level the density of states, per eV and atom and averaged over about 0.1 eV, is highest (0.66) at −1.25 eV. Within 1.5 eV of the Fermi level it is lowest (0.23) at −0.30 eV."]}, "run_times": {"this_property": ["Our DFT code, r²SCAN single point with density of states (12 atoms, 9×9×9 k-mesh, 17×17×17 k-mesh for the density of states): 62 s on 16 vCPUs (Intel Xeon)."]}}